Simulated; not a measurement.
{"formula": "Mo0.85Mn0.15Te2", "space_group": "P6_3/mmc", "property": "random alloy", "of": {"alloy": "Mo1-xMnxTe2", "x": 0.15}, "method": {"name": "r²SCAN+rVV10 on a special quasirandom cell of 60 atoms, at 0 K and without the entropy of mixing; the gap is HSE06's without spin–orbit coupling, from that cell's highest filled level to its lowest empty one", "program": "The DFT code, and icet 4.0 for the arrangement", "known_error": "In our tests on 44 magnetic insulators of 3d metals, HSE06 missed the measured gap, mostly an edge of absorption, by 0.7 eV on average, and was usually too wide."}, "notes": ["The gap is that of one small arrangement, whose outermost levels may lie on a few atoms, so it can differ in a larger cell.", "In our tests two codes' mixing energies differed by up to 1.3 meV per atom, which here would be 0.03 eV in the interaction parameter.", "Without a U, r²SCAN's gap in a compound with moments on an open d shell can be several times too narrow, or missing.", "HSE06 can hold up the moments of an open d shell, and open a false gap in a compound that is really a metal, or make a real gap far too wide.", "r²SCAN+rVV10 can choose the wrong magnetic order for an end member, or give one to a crystal that really has none.", "Spin–orbit coupling is left out, which may narrow the gap.", "The cell holds only 3 Mn atoms, so it is a rough stand-in for a random alloy.", "The distances are means over each shared site's 6 nearest atoms.", "The formation energy is relative to bcc Mo, antiferromagnetic δ-Mn (lower in r²SCAN+rVV10 than its usual form) and trigonal Te."], "values": {"band_gap_eV": 0.53, "mixing_energy_meV_per_atom": 46.1, "interaction_parameter_eV_per_shared_site": 1.085, "formation_energy_eV_per_atom": -0.266, "net_spin_moment_μB_per_atom": null, "mean_sizes_of_spin_moments_in_atomic_spheres_μB": {"Mo": 0.24, "Mn": 3.13}, "density_g_per_cm3": 7.38, "volume_Å3_per_atom": 25.89, "volume_above_vegards_law_percent": -0.5, "mean_nearest_neighbour_distances_Å": {"Mo–Te": 2.73, "Mn–Te": 2.68}}, "structure": {"cell": {"a": 3.569, "c": 14.085}, "sites": [[{"Mo": 0.85, "Mn": 0.15}, "2c", "1/3", "2/3", 0.25], ["Te", "4f", "1/3", "2/3", 0.6243]], "relaxed_in": "r²SCAN+rVV10", "starting_structure": "one between the relaxed MoTe2 and MnTe2, both begun in the structure of MoTe2, which is a measured one from the Crystallography Open Database"}, "ground_state": {"method": "r²SCAN+rVV10", "program": "dft", "energy_above_hull_meV_per_atom": 56}, "notes_on_the_results": {"notes": ["MnTe2 relaxes far from this structure, into space group C2/m, and the mixing energy and Vegard's law are taken from that form.", "Among measured and predicted phases the hull is of MoTe2 (P6_3/mmc) and MnTe2 (P-3m1), and lies 10 meV per atom below those end members.", "The cell's spins were started in the antiferromagnetic order that was found for MnTe2. No other start was tried, so a lower state may exist, and a real alloy's spins may be disordered. The mixing energy is taken from each end member's own lowest state, which for MoTe2 has no moments.", "The cell's net moment of 0.02 μB per atom doesn't count as a value, since it depends on how this one arrangement shares the atoms between the two directions of spin.", "The structure is the supercell's average, in MoTe2's symmetry, and the atoms lie up to 0.19 Å from its sites. A learned potential took the relaxation's first steps, and DFT finished it.", "The MnTe₂ on the hull lies 5 meV per atom below a measured form, which is in space group Pa-3 (COD 1011352)."]}, "run_times": {"this_property": ["r²SCAN+rVV10 single point, 3 runs (6 atoms): from 2 s (98 k-points) to 8 s (432 k-points) on 4 vCPUs, summing to 16 s.", "r²SCAN+rVV10 relaxation, 3 runs (6 atoms): from 7 s (128 k-points, 3 steps) to 9 s (98 k-points, 7 steps) on 4 vCPUs, summing to 23 s.", "r²SCAN+rVV10 single point with band energies, 2 runs (6 atoms, 243 k-points): 5 s (bands at 14 k-points) and 13 s (bands at 91 k-points) on 4 vCPUs (Intel Xeon 6975P-C).", "r²SCAN+rVV10+SOC single point with band energies (6 atoms, 98 k-points, bands at 8 k-points): 23 s on 4 vCPUs (Intel Xeon Platinum 8488C).", "The learned potential PET-OMat, first guess at the structure, which DFT may not use (6 atoms): 7 s on 4 vCPUs (Intel Xeon).", "r²SCAN+rVV10 single point, 13 runs (spin-polarised): from 11 s (6 atoms, 300 k-points, light settings) to 30 s (12 atoms, 36 k-points) on 4 vCPUs (Intel Xeon), summing to 4.1 min.", "r²SCAN+rVV10 single point, 12 runs (spin-polarised): from 7 s (12 atoms, 162 k-points, light settings) to 13 min (60 atoms, 72 k-points) on 16 vCPUs (Intel Xeon), summing to 16 min.", "r²SCAN+rVV10 relaxation, 9 runs (spin-polarised): from 12 s (6 atoms, 363 k-points, 8 steps) to 12 min (60 atoms, 24 k-points, 5 steps) on 16 vCPUs, summing to 18 min.", "r²SCAN+rVV10 relaxation, 2 runs (6 atoms, spin-polarised): 26 s (147 k-points, 4 steps) and 35 s (128 k-points, 6 steps) on 4 vCPUs (Intel Xeon).", "r²SCAN+rVV10 single point with band energies, 4 runs (spin-polarised): from 85 s (12 atoms, 320 k-points, bands at 214 k-points) to 39 min (60 atoms, 72 k-points, bands at 95 k-points) on 16 vCPUs (Intel Xeon), summing to 89 min.", "The learned potential PET-OMat, relaxations of the shaken end members, with the choice of their supercell (60 atoms): 95 s on 4 vCPUs (Intel Xeon).", "icet and the learned potential PET-OMat, search for a special quasirandom structure, and its relaxation to start DFT from (60 atoms): 72 s on 4 vCPUs (Intel Xeon).", "r²SCAN+rVV10 relaxation, unconverged (60 atoms, 24 k-points, spin-polarised, 6 steps): 19 min on 16 vCPUs (Intel Xeon).", "HSE06 single point with band energies, 2 runs (60 atoms, 4 k-points, bands at 3 k-points, spin-polarised): 7.4 to 11 min each on 32 vCPUs (Intel Xeon).", "PBEsol+U single point, 8 runs (60 atoms, 4 k-points, spin-polarised): 43 s to 6.8 min each on 16 vCPUs (Intel Xeon), summing to 18 min.", "PBEsol+U search for the lowest filling of the orbitals (60 atoms, 4 k-points, spin-polarised, light settings): 9.3 min on 16 vCPUs (Intel Xeon).", "Together these used 56 vCPU-hours.", "Of these, the runs added for a random alloy's supercell (methods run: r²SCAN+rVV10, a learned potential, HSE06, PBEsol+U) used 56 vCPU-hours.", "A calculation may also rest on runs that weren't added for it.", "Its runs, timed or not, include those on its pure end members."]}}